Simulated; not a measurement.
{"series": "Bi through sheets with no defect", "what_changes": "the sheet", "about": "These values are gathered from the members' own records, and the series may have further members that aren't given here. A pair of members is compared in the methods that have both. The methods disagree on it if two put it in opposite orders, each by more than any stated margin, and it's otherwise too close to tell if one is within that margin. Signs are counted likewise. A percentage is null where the mean size is within the margin. Agreement between methods doesn't show that they're right.", "quantities": [{"quantity": "the barrier for one neutral atom to pass through, from where it lands on the upper face (0 where it falls into the opening; a low one can hide a deep trap, as it leaves out the energy to get away), in eV", "methods_and_checks": ["Plane-wave PAW DFT in our DFT code, on a neutral, free-standing sheet. r²SCAN+rVV10 (in TaS₂ and NbS₂, rev-vdW-DF2) relaxed the minima and paths, which the learned potential PET-MAD-S 1.6 proposed, and the other functionals are single points at its structures. The barriers are unchecked, as we found no measured one for a metal's passage through a known opening. Against related measurements, mostly on supported sheets or bulk crystals, r²SCAN+rVV10 missed two of our marks. Taking a top under the free atom's energy plus 0.3 eV as passable, it gave 4 of 5 reported outcomes (3 of them inferred with DFT's help), but not the only one that was blocked, Au at bilayer silica. For K on graphene it gave a binding 46% (0.46 eV) stronger, and a height just over 7% lower, than those on graphite, against marks of 25% and 7%. It met our marks on 6 bond lengths in graphene's holes (1.2% off on average; 4 are EXAFS fits of N-doped carbon powders) and on adatoms' sites and magnetism (5 of 6 right, but not Co's site). The search can miss a lower path or minimum. A second one, with other random starts and twice the effort, moved 5 of 58 random cases' barriers by over 0.1 eV: one down by 0.4 eV (53%), and four up by 8 to 14%. Another learned potential led DFT to a barrier over 0.1 eV lower in 2 of 27 (by 4 to 5%), and to such a deeper minimum in 1 of 28 (by 7% of its binding). Cells about twice as large moved 10 barriers by 0.05 eV on average (1.5% of their mean, but 45% of the smallest), and their binding energies by up to 7%, though the cases that depend most on the k-mesh weren't among them. In 4 cases VASP, on the same structures, differed by up to 0.02 eV in the barrier (at most 8%) and up to 0.13 eV in the binding energy (29% of that one)."], "members": [{"member": "graphene", "r²SCAN+rVV10": 13.95, "HSE06+rVV10": 14.26, "rev-vdW-DF2": 13.14, "RPBE": 13.27}, {"member": "monolayer 1H-MoSe₂", "note": "In r²SCAN+rVV10 the cell's moment is 3 μB at the upper landing and 1 at the top, so the barrier assumes that the spin changes freely on the way.", "r²SCAN+rVV10": 5.8, "HSE06+rVV10": 5.13, "rev-vdW-DF2": 5.33, "RPBE": 6.0}, {"member": "monolayer 1H-MoS₂", "note": "In r²SCAN+rVV10 the cell's moment is 3 μB at the upper landing and 1 at the top, so the barrier assumes that the spin changes freely on the way.", "r²SCAN+rVV10": 7.66, "HSE06+rVV10": 6.92, "rev-vdW-DF2": 7.18, "RPBE": 7.87}, {"member": "monolayer 1H-MoTe₂", "note": "In r²SCAN+rVV10 the cell's moment is 3 μB at the upper landing and 1 at the top, so the barrier assumes that the spin changes freely on the way.", "r²SCAN+rVV10": 2.23, "HSE06+rVV10": 2.71, "rev-vdW-DF2": 1.85, "RPBE": 1.5}, {"member": "monolayer 1H-NbS₂", "rev-vdW-DF2": 5.19, "r²SCAN+rVV10": 5.56, "RPBE": 5.14}, {"member": "monolayer 1H-TaS₂", "rev-vdW-DF2": 5.7, "r²SCAN+rVV10": 5.94, "RPBE": 5.71}, {"member": "monolayer 1H-WSe₂", "note": "In r²SCAN+rVV10 the cell's moment is 3 μB at the upper landing and 1 at the top, so the barrier assumes that the spin changes freely on the way.", "r²SCAN+rVV10": 6.73, "HSE06+rVV10": 6.24, "rev-vdW-DF2": 6.29, "RPBE": 7.09}, {"member": "monolayer 1H-WS₂", "note": "In r²SCAN+rVV10 the cell's moment is 3 μB at the upper landing and 1 at the top, so the barrier assumes that the spin changes freely on the way.", "r²SCAN+rVV10": 9.06, "HSE06+rVV10": 8.51, "rev-vdW-DF2": 8.56, "RPBE": 9.4}, {"member": "monolayer 1T-HfSe₂", "note": "In r²SCAN+rVV10 the cell's moment is 3 μB at the upper landing and 1 at the top, so the barrier assumes that the spin changes freely on the way. The finer k-mesh moved r²SCAN+rVV10's binding energy from 0.45 to 0.26 eV, so it probably depends on the cell's size too. On that mesh the guest leaves a band partly filled, which at this coverage costs an energy that a lone atom wouldn't pay. The finer k-mesh moved r²SCAN+rVV10's barrier from 2.60 to 3.27 eV, so it probably depends on the cell's size too. On that mesh the guest leaves a band partly filled, which at this coverage costs an energy that a lone atom wouldn't pay.", "r²SCAN+rVV10": 3.27, "HSE06+rVV10": 3.07, "rev-vdW-DF2": 2.55, "RPBE": 2.79}, {"member": "monolayer 1T-PtSe₂", "note": "The finer k-mesh moved r²SCAN+rVV10's binding energy from 1.03 to 0.78 eV, so it probably depends on the cell's size too.", "r²SCAN+rVV10": 2.7, "HSE06+rVV10": 2.86, "rev-vdW-DF2": 2.42, "RPBE": 2.42}, {"member": "monolayer 1T-PtS₂", "note": "The finer k-mesh moved r²SCAN+rVV10's binding energy from 0.89 to 0.68 eV, so it probably depends on the cell's size too.", "r²SCAN+rVV10": 2.95, "HSE06+rVV10": 3.14, "rev-vdW-DF2": 2.64, "RPBE": 2.4}, {"member": "monolayer 1T-SnS₂", "note": "The finer k-mesh moved r²SCAN+rVV10's binding energy from 1.07 to 0.74 eV, so it probably depends on the cell's size too. On that mesh the guest leaves a band partly filled, which at this coverage costs an energy that a lone atom wouldn't pay.", "r²SCAN+rVV10": 3.48, "HSE06+rVV10": 3.47, "rev-vdW-DF2": 3.1, "RPBE": 2.68}, {"member": "monolayer 1T-TiS₂", "note": "In r²SCAN+rVV10 the cell's moment is 2 μB at the upper landing and 0 at the top, so the barrier assumes that the spin changes freely on the way.", "r²SCAN+rVV10": 3.8, "HSE06+rVV10": 3.53, "rev-vdW-DF2": 3.55, "RPBE": 3.39}, {"member": "monolayer 1T-ZrS₂", "note": "The finer k-mesh moved r²SCAN+rVV10's binding energy from 0.68 to 0.51 eV, so it probably depends on the cell's size too. On that mesh the guest leaves a band partly filled, which at this coverage costs an energy that a lone atom wouldn't pay. The finer k-mesh moved r²SCAN+rVV10's barrier from 3.16 to 3.55 eV, so it probably depends on the cell's size too. On that mesh the guest leaves a band partly filled, which at this coverage costs an energy that a lone atom wouldn't pay.", "r²SCAN+rVV10": 3.55, "HSE06+rVV10": 3.52, "rev-vdW-DF2": 3.27, "RPBE": 3.09}, {"member": "monolayer GaS", "note": "In r²SCAN+rVV10 the cell's moment is 3 μB at the upper landing and 1 at the top, so the barrier assumes that the spin changes freely on the way.", "r²SCAN+rVV10": 3.53, "HSE06+rVV10": 3.19, "rev-vdW-DF2": 3.02, "RPBE": 3.58}, {"member": "monolayer GaSe", "note": "In r²SCAN+rVV10 the cell's moment is 3 μB at the upper landing and 1 at the top, so the barrier assumes that the spin changes freely on the way.", "r²SCAN+rVV10": 2.54, "HSE06+rVV10": 2.22, "rev-vdW-DF2": 2.05, "RPBE": 2.62}, {"member": "monolayer InSe", "note": "In r²SCAN+rVV10 the cell's moment is 3 μB at the upper landing and 1 at the top, so the barrier assumes that the spin changes freely on the way.", "r²SCAN+rVV10": 1.69, "HSE06+rVV10": 1.43, "rev-vdW-DF2": 1.31, "RPBE": 1.92}, {"member": "monolayer h-BN", "note": "In r²SCAN+rVV10 the cell's moment is 3 μB at the upper landing and 1 at the top, so the barrier assumes that the spin changes freely on the way.", "r²SCAN+rVV10": 11.16, "HSE06+rVV10": 11.28, "rev-vdW-DF2": 10.33, "RPBE": 10.26}], "agreement": {"margin": 0.1, "all methods": {"on_each_member's_sign": {"agree": 18, "disagree": 0}, "on_each_pair's_order": {"agree": 137, "disagree": 9, "too_close_to_tell": 7}}, "rev-vdW-DF2 against r²SCAN+rVV10": {"on_each_member's_sign": {"agree": 18, "disagree": 0}, "on_each_pair's_order": {"agree": 149, "disagree": 0, "too_close_to_tell": 4}, "mean_difference": -0.451, "mean_absolute_difference_as_percent_of_the_mean_size": 8.5, "mean_absolute_difference_in_changes_between_members_as_percent_of_their_mean_size": 5.4}, "RPBE against r²SCAN+rVV10": {"on_each_member's_sign": {"agree": 18, "disagree": 0}, "on_each_pair's_order": {"agree": 142, "disagree": 6, "too_close_to_tell": 5}, "mean_difference": -0.248, "mean_absolute_difference_as_percent_of_the_mean_size": 7.8, "mean_absolute_difference_in_changes_between_members_as_percent_of_their_mean_size": 13.5}, "HSE06+rVV10 against r²SCAN+rVV10": {"on_each_member's_sign": {"agree": 16, "disagree": 0}, "on_each_pair's_order": {"agree": 112, "too_close_to_tell": 7}, "mean_difference": -0.164, "mean_absolute_difference_as_percent_of_the_mean_size": 6.1, "mean_absolute_difference_in_changes_between_members_as_percent_of_their_mean_size": 11.1}}}, {"quantity": "the atom's binding energy in the deepest minimum that was found at the opening with the sheet's atoms in their places, from the free atom (positive where it binds), in eV", "methods_and_checks": ["Plane-wave PAW DFT in our DFT code, on a neutral, free-standing sheet. r²SCAN+rVV10 (in TaS₂ and NbS₂, rev-vdW-DF2) relaxed the minima and paths, which the learned potential PET-MAD-S 1.6 proposed, and the other functionals are single points at its structures. The barriers are unchecked, as we found no measured one for a metal's passage through a known opening. Against related measurements, mostly on supported sheets or bulk crystals, r²SCAN+rVV10 missed two of our marks. Taking a top under the free atom's energy plus 0.3 eV as passable, it gave 4 of 5 reported outcomes (3 of them inferred with DFT's help), but not the only one that was blocked, Au at bilayer silica. For K on graphene it gave a binding 46% (0.46 eV) stronger, and a height just over 7% lower, than those on graphite, against marks of 25% and 7%. It met our marks on 6 bond lengths in graphene's holes (1.2% off on average; 4 are EXAFS fits of N-doped carbon powders) and on adatoms' sites and magnetism (5 of 6 right, but not Co's site). The search can miss a lower path or minimum. A second one, with other random starts and twice the effort, moved 5 of 58 random cases' barriers by over 0.1 eV: one down by 0.4 eV (53%), and four up by 8 to 14%. Another learned potential led DFT to a barrier over 0.1 eV lower in 2 of 27 (by 4 to 5%), and to such a deeper minimum in 1 of 28 (by 7% of its binding). Cells about twice as large moved 10 barriers by 0.05 eV on average (1.5% of their mean, but 45% of the smallest), and their binding energies by up to 7%, though the cases that depend most on the k-mesh weren't among them. In 4 cases VASP, on the same structures, differed by up to 0.02 eV in the barrier (at most 8%) and up to 0.13 eV in the binding energy (29% of that one)."], "members": [{"member": "graphene", "r²SCAN+rVV10": 0.18, "HSE06+rVV10": 0.2, "rev-vdW-DF2": 0.18, "RPBE": -0.11}, {"member": "monolayer 1H-MoSe₂", "r²SCAN+rVV10": 0.33, "HSE06+rVV10": 0.39, "rev-vdW-DF2": 0.39, "RPBE": -0.04}, {"member": "monolayer 1H-MoS₂", "r²SCAN+rVV10": 0.32, "HSE06+rVV10": 0.37, "rev-vdW-DF2": 0.4, "RPBE": -0.05}, {"member": "monolayer 1H-MoTe₂", "r²SCAN+rVV10": 0.37, "HSE06+rVV10": 0.47, "rev-vdW-DF2": 0.46, "RPBE": 0.0}, {"member": "monolayer 1H-NbS₂", "rev-vdW-DF2": 2.84, "RPBE": 1.91}, {"member": "monolayer 1H-TaS₂", "rev-vdW-DF2": 2.37, "RPBE": 1.44}, {"member": "monolayer 1H-WSe₂", "r²SCAN+rVV10": 0.29, "HSE06+rVV10": 0.34, "rev-vdW-DF2": 0.33, "RPBE": -0.06}, {"member": "monolayer 1H-WS₂", "r²SCAN+rVV10": 0.28, "HSE06+rVV10": 0.32, "rev-vdW-DF2": 0.33, "RPBE": -0.07}, {"member": "monolayer 1T-HfSe₂", "note": "The finer k-mesh moved r²SCAN+rVV10's binding energy from 0.45 to 0.26 eV, so it probably depends on the cell's size too. On that mesh the guest leaves a band partly filled, which at this coverage costs an energy that a lone atom wouldn't pay. The finer k-mesh moved r²SCAN+rVV10's barrier from 2.60 to 3.27 eV, so it probably depends on the cell's size too. On that mesh the guest leaves a band partly filled, which at this coverage costs an energy that a lone atom wouldn't pay.", "r²SCAN+rVV10": 0.26, "HSE06+rVV10": 0.32, "rev-vdW-DF2": 0.54, "RPBE": 0.01}, {"member": "monolayer 1T-PtSe₂", "note": "The finer k-mesh moved r²SCAN+rVV10's binding energy from 1.03 to 0.78 eV, so it probably depends on the cell's size too.", "r²SCAN+rVV10": 0.78, "HSE06+rVV10": 1.02, "rev-vdW-DF2": 1.09, "RPBE": 0.21}, {"member": "monolayer 1T-PtS₂", "note": "The finer k-mesh moved r²SCAN+rVV10's binding energy from 0.89 to 0.68 eV, so it probably depends on the cell's size too.", "r²SCAN+rVV10": 0.68, "HSE06+rVV10": 0.89, "rev-vdW-DF2": 0.97, "RPBE": 0.08}, {"member": "monolayer 1T-SnS₂", "note": "In r²SCAN+rVV10 a minimum with an atom of the sheet out of its place lies 0.31 eV deeper. The finer k-mesh moved r²SCAN+rVV10's binding energy from 1.07 to 0.74 eV, so it probably depends on the cell's size too. On that mesh the guest leaves a band partly filled, which at this coverage costs an energy that a lone atom wouldn't pay.", "r²SCAN+rVV10": 0.74, "HSE06+rVV10": 0.91, "rev-vdW-DF2": 1.42, "RPBE": 0.44}, {"member": "monolayer 1T-TiS₂", "r²SCAN+rVV10": 1.29, "HSE06+rVV10": 1.05, "rev-vdW-DF2": 1.75, "RPBE": 1.01}, {"member": "monolayer 1T-ZrS₂", "note": "The finer k-mesh moved r²SCAN+rVV10's binding energy from 0.68 to 0.51 eV, so it probably depends on the cell's size too. On that mesh the guest leaves a band partly filled, which at this coverage costs an energy that a lone atom wouldn't pay. The finer k-mesh moved r²SCAN+rVV10's barrier from 3.16 to 3.55 eV, so it probably depends on the cell's size too. On that mesh the guest leaves a band partly filled, which at this coverage costs an energy that a lone atom wouldn't pay.", "r²SCAN+rVV10": 0.51, "HSE06+rVV10": 0.51, "rev-vdW-DF2": 0.76, "RPBE": 0.25}, {"member": "monolayer GaS", "r²SCAN+rVV10": 0.2, "HSE06+rVV10": 0.24, "rev-vdW-DF2": 0.24, "RPBE": -0.09}, {"member": "monolayer GaSe", "r²SCAN+rVV10": 0.23, "HSE06+rVV10": 0.28, "rev-vdW-DF2": 0.28, "RPBE": -0.08}, {"member": "monolayer InSe", "r²SCAN+rVV10": 0.27, "HSE06+rVV10": 0.33, "rev-vdW-DF2": 0.36, "RPBE": -0.05}, {"member": "monolayer h-BN", "r²SCAN+rVV10": 0.18, "HSE06+rVV10": 0.19, "rev-vdW-DF2": 0.18, "RPBE": -0.12}]}]}